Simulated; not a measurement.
{"formula": "Na2PdF4", "space_group": "P2_1/c", "property": "lattice thermal conductivity", "of": {"temperature_K": 300}, "method": {"name": "the phonons' Boltzmann equation with three-phonon, four-phonon and isotope scattering, and wave-like tunnelling between branches, on forces from r²SCAN", "program": "The DFT code, phono3py 4.13 and FourPhonon 1.3, with our own scripts for the force constants", "known_error": "In our test of r²SCAN near 300 K on 7 crystals with such strongly damped phonons, it was typically a factor of 1.4 from the measured value, and mostly too low."}, "notes": ["The crystal is taken as perfectly ordered, and any mixing of its elements on one kind of site, as in a solid solution, would usually lower the conductivity, and greatly if their masses differ widely.", "The conductivity is a mean over directions, for the perfect lattice as it is at 0 K, whether or not that survives to this temperature.", "The force constants were fitted to the forces in 100 randomly displaced supercells, with Born charges found by perturbation theory with r²SCAN.", "The strongest bonds set the cubic forces' share, which says little of a loosely held atom.", "The carriers' medians are weighted by the heat that each mode carries, and that of the free path needn't be the product of the other two. These medians follow whichever modes still carry the heat, so more scattering can raise them.", "Branches are counted from the lowest at each wavevector.", "The phonons' mesh has 585 wavevectors, and a listed mode's share of the heat is that of all its equivalent wavevectors together. The modes nearest Γ also stand for the longer waves that the mesh misses, so their shares, and those of the lowest frequencies, depend on the mesh.", "Tunnelling between branches is in the conductivity, and is left out of the shares of the heat and of the medians.", "An element's sites are numbered in the order in which the structure lists them.", "Wavevectors q are in the reciprocal axes of the conventional cell.", "The remaining notes are on the crystal's structure and ground state.", "In our tests on compounds of Rh, Ir, Pd, Pt or Au with oxygen or a halogen, the gap in r²SCAN was typically 30 to 50% narrower than HSE06's, which may itself be too wide."], "caution": "Some of these results are doubtful; see the notes after them.", "values": {"conductivity_W_per_m_K": 2.5, "conductivity_by_axis_W_per_m_K": {"a": 2.1, "b": 3.3, "c": 2.0}, "principal_conductivities_W_per_m_K": [1.7, 2.5, 3.3], "isotopically_pure_conductivity_W_per_m_K": 2.5, "conductivity_in_100_nm_grains_W_per_m_K": 2.0, "conductivity_by_axis_within_one_100_nm_grain_W_per_m_K": {"a": 1.7, "b": 2.8, "c": 1.5}, "frequency_below_which_heat_is_carried_in_100_nm_grains_cm-1": {"50%": 54, "90%": 172}, "percent_of_heat_by_the_lowest_three_branches_in_100_nm_grains": 59, "lattice_thermal_diffusivity_mm2_per_s": 0.93, "isochoric_heat_capacity_MJ_per_m3_K": 2.69, "heat_carriers": {"median_free_path_nm": 15, "median_speed_km_per_s": 2.1, "median_lifetime_ps": 6.4, "percent_of_heat_capacity_that_carries_half_the_heat": 0.97}, "frequency_below_which_heat_is_carried_cm-1": {"50%": 43, "90%": 145}, "percent_of_heat_by_frequency_cm-1": {"0 to 25": 21, "25 to 50": 35, "50 to 75": 21, "75 to 100": 8, "100 to 125": 3, "125 to 150": 3, "150 to 175": 2, "175 to 200": 2, "200 to 225": 1, "over 225": 4}, "percent_of_heat_by_branch": {"1": 25, "2": 26, "3": 17, "4": 6, "5": 7, "6": 3, "7 to 42": 16}, "modes_that_carry_the_most_heat": [{"branch": 3, "at": "q = (0, 1/9, 0)", "equivalent_wavevectors": 2, "frequency_cm-1": 34, "speed_km_per_s": 5.0, "lifetime_ps": 21, "percent_of_heat": 3.3}, {"branch": 1, "at": "q = (1/13, 0, 0)", "equivalent_wavevectors": 2, "frequency_cm-1": 15, "speed_km_per_s": 2.3, "lifetime_ps": 78, "percent_of_heat": 3.1}, {"branch": 2, "at": "q = (1/13, 1/9, 0)", "equivalent_wavevectors": 4, "frequency_cm-1": 22, "speed_km_per_s": 2.2, "lifetime_ps": 44, "percent_of_heat": 2.6}, {"branch": 3, "at": "q = (0, 0, 1/5)", "equivalent_wavevectors": 2, "frequency_cm-1": 26, "speed_km_per_s": 4.0, "lifetime_ps": 23, "percent_of_heat": 2.4}, {"branch": 1, "at": "q = (0, 0, 1/5)", "equivalent_wavevectors": 2, "frequency_cm-1": 12, "speed_km_per_s": 1.9, "lifetime_ps": 85, "percent_of_heat": 1.9}, {"branch": 3, "at": "q = (0, 1/9, 1/5)", "equivalent_wavevectors": 4, "frequency_cm-1": 41, "speed_km_per_s": 4.2, "lifetime_ps": 9.5, "percent_of_heat": 1.9}, {"branch": 2, "at": "q = (0, 1/9, 1/5)", "equivalent_wavevectors": 4, "frequency_cm-1": 23, "speed_km_per_s": 2.4, "lifetime_ps": 29, "percent_of_heat": 1.9}, {"branch": 3, "at": "q = (1/13, 0, 0)", "equivalent_wavevectors": 2, "frequency_cm-1": 29, "speed_km_per_s": 3.7, "lifetime_ps": 18, "percent_of_heat": 1.8}], "heat_capacity_weighted_anharmonic_linewidth_percent_of_frequency": 5.8, "cubic_forces_at_classical_thermal_displacements_percent_of_harmonic": 24, "four_phonon_percent_of_heat_carrying_phonons_scattering": 12, "tunnelling_percent_of_conductivity": 19}, "structure": {"cell": {"a": 3.396, "b": 5.581, "c": 9.929, "beta": 93.99}, "sites": [["Na", "4e", 0.2795, 0.0437, 0.3488], ["Pd", "2a", 0, 0, 0], ["F", "4e", 0.2153, 0.1942, 0.5738], ["F", "4e", 0.2166, 0.6796, 0.661]], "relaxed_in": "r²SCAN", "starting_structure": "a calculated one from the Materials Project"}, "ground_state": {"method": "r²SCAN", "program": "dft", "energy_above_hull_meV_per_atom": 0, "magnetic_order": "none"}, "notes_on_the_results": {"notes": ["The direction of the lowest principal value lies 37° from c.", "The conductivity would be 12% higher without four-phonon scattering, and 1% lower in the relaxation-time approximation.", "Our own correction for the longest sound waves, which phono3py's mesh samples poorly, gives 11% of the conductivity.", "The grains' walls are taken to scatter every phonon. The conductivity in grains includes 0.47 W/(m K) of tunnelling, which was calculated again with the walls' scattering added to the modes' widths. The values by axis within one grain include tunnelling.", "Tunnelling isn't calculated again for the mean values without four-phonon scattering and with one isotope of each element, but is held at 0.47 W/(m K).", "By the fitted force constants, the lowest optical mode at Γ is 43 cm⁻¹, moving the atoms mostly along b, with 50% of its kinetic energy on Pd, 34% on F (21% on F1 and 12% on F2) and 16% on Na; and the lowest mode of the waves that double the cell, at q = (0, 0, 1/2), is 29 cm⁻¹, moving the atoms mostly along a, with 47% of its kinetic energy on Pd, 34% on F (17% on F2 and 17% on F1) and 20% on Na. Under 40 cm⁻¹ the fit can be off by tens of cm⁻¹, and can hide a weak instability. A mode can be low because its atoms are heavy, so these shares needn't show which atom is held most loosely.", "At 300 K its phonons are strongly damped. Heat then also shifts their frequencies, which is left out, and can change the value by a third or more.", "A separate calculation of its harmonic spectrum, by frozen waves, found no imaginary mode at its own wavevectors.", "The remaining notes are on the crystal's structure and ground state.", "One compound that might be among its lowest competing phases, Na₁₇Pd₁₅F₄₈ (from the Materials Project, space group P1, with 160 atoms in its primitive cell), went uncalculated, so the energy above the hull may be too low."]}, "run_times": {"this_property": ["Drawing of randomly displaced supercells: 3 s on 4 vCPUs (AMD EPYC).", "r²SCAN single point, 102 runs: from 6 s (56 atoms, 2×2×2 k-mesh) to 23 s (42 atoms, 36 k-points) on 16 vCPUs (AMD EPYC), summing to 21 min.", "r²SCAN single point, 2 runs (42 atoms, 10 k-points): 18 to 19 s each on 4 vCPUs (AMD EPYC).", "r²SCAN DFPT permittivity and Born charges with their ground state (14 atoms, 84 k-points, further k-points of its own for the field's response): 38 s on 16 vCPUs (Intel Xeon).", "phono3py and FourPhonon, phonon Boltzmann transport with three-phonon scattering and randomly sampled four-phonon processes, after a fit of force constants to given forces (14 atoms, 585 three-phonon q-points): 7.1 min on 16 vCPUs (AMD EPYC).", "Together these used 7.6 vCPU-hours."]}}